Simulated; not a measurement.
{"formula": "Cu2TeS3", "space_group": "Cc", "property": "surface energy and band edges", "of": {"face": "(0 1 0)", "termination": "CuS, with S at 0.48 Å beneath it as cut"}, "method": {"name": "r²SCAN on a slab, with HSE06 for the band edges that are marked so", "program": "dft", "known_error": "In our tests on ten faces, ionisation energies were on average 0.4 eV off in HSE06 and 0.8 in r²SCAN, and up to 1.1 and 1.7 too low (MgO), and seven faces' affinities 0.3 and 0.4 eV off on average, and up to 0.9 and 1.2; the surface energy is untested."}, "notes": ["The band edges are the crystal's own, and leave out the face's states in the gap.", "The cut breaks 4.5 Cu–S (2.30 Å) and 4.5 Te–S (2.39 Å) bonds per nm², for the two new faces together.", "The slab is bare and stoichiometric. A learned potential (PET-OMat) chose its cut and starting positions, from which r²SCAN relaxed it, with its middle held. A reconstruction may have been missed.", "The values leave out spin–orbit coupling.", "The remaining notes are on the crystal's structure and ground state.", "r²SCAN puts Cu's and Ag's filled d levels too high, so such a compound's gap is typically 0.6 to 1.1 eV too narrow, and can close."], "caution": "Some of these results are doubtful; see the notes after them.", "structure": {"cell": {"a": 6.412, "b": 10.98, "c": 7.232, "beta": 108.11}, "sites": [["Cu", "4a", 0, 0.0588, 0], ["Cu", "4a", 0.0409, 0.2603, 0.5118], ["Te", "4a", 0.0145, 0.3691, 0.975], ["S", "4a", 0.3651, 0.058, 0.04], ["S", "4a", 0.4012, 0.3977, 0.1589], ["S", "4a", 0.4087, 0.281, 0.6783]], "relaxed_in": "r²SCAN", "starting_structure": "a calculated one from the Alexandria database", "slab": {"atoms": 36, "thickness_A": 16.5, "surface_cell": {"a": 6.41, "b": 7.23, "gamma": 108.1}}}, "values": {"surface_energy_J_per_m2": 0.26, "ionisation_energy_eV": 4.77, "electron_affinity_eV": 3.92, "ionisation_energy_hse06_eV": 5.24, "electron_affinity_hse06_eV": 3.69, "gap_at_face_eV": 0.36, "empty_surface_states_below_conduction_bottom_eV": 0.49, "tensile_surface_stress_averaged_over_directions_N_per_m": 1.2, "outer_atoms_move_out_from_slab_middle_A": {"Cu": -0.5, "S": 0.11}}, "ground_state": {"method": "r²SCAN", "program": "dft", "energy_above_hull_meV_per_atom": 57, "magnetic_order": "none"}, "notes_on_the_results": {"notes": ["Relaxing moves S atoms by up to 1.1 Å, so the values are of a face that has rearranged, and may no longer end as it was cut."]}, "run_times": {"this_property": ["The learned potential PET-OMat, first guess at the structure, which DFT may not use (12 atoms): 9 s on 4 vCPUs (AMD EPYC).", "The learned potential PET-OMat, screening and relaxations of candidate slabs, 4 runs (at most 128 atoms): from 57 s (1 face) to 5.8 min (14 faces) on 16 vCPUs, summing to 9.6 min.", "r²SCAN single point, 29 runs: from 11 s (36 atoms, 6 k-points, cell with vacuum) to 8.5 min (120 atoms, 36 k-points, cell with vacuum) on 16 vCPUs (AMD EPYC), summing to 53 min.", "r²SCAN single point, 5 runs: from 22 s (12 atoms, 5×5×5 k-mesh) to 48 s (12 atoms, 160 k-points) on 4 vCPUs (AMD EPYC), summing to 2.7 min.", "r²SCAN relaxation in a fixed cell, 10 runs (cell with vacuum): from 28 s (24 atoms, 16 k-points, 7 steps) to 11 min (120 atoms, 18 k-points, 7 steps) on 16 vCPUs, summing to 29 min.", "r²SCAN single point with band energies, 3 runs (cell with vacuum): from 44 s (36 atoms, 20 k-points, bands at 20 k-points) to 12 min (120 atoms, 36 k-points, bands at 17 k-points) on 16 vCPUs (AMD EPYC), summing to 15 min.", "r²SCAN single point with band energies, 2 runs (12 atoms, bands at 1 k-point): 15 s (63 k-points) and 20 s (100 k-points) on 4 vCPUs (AMD EPYC).", "HSE06 single point with band energies (12 atoms, 63 k-points, bands at 5 k-points): 31 s on 16 vCPUs (AMD EPYC).", "HSE06 single point, 4 runs (cell with vacuum): from 57 s (24 atoms, 9 k-points) to 19 min (72 atoms, 8 k-points) on 16 vCPUs (AMD EPYC), summing to 23 min.", "Together these used 35 vCPU-hours.", "These runs were for 7 cuts of its faces together."]}}